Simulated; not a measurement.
{"formula": "Sc2NiPt2", "space_group": "Immm", "property": "magnetic moments under pressure", "method": {"name": "r²SCAN, from cells of slightly less and more volume with the shape and atoms relaxed, at 0 K", "program": "dft", "known_error": "In our tests of r²SCAN on three strongly magnetic metals, the net moment's fall with pressure was within 12% of the measured one in two of them, but three times too small in YFe₂, and in 29 crystals whose d ln m/d ln V was 1 or more, another meta-GGA found no magnetic order in half, and typically differed by a factor of two in the rest."}, "notes": ["The values leave out spin–orbit coupling."], "caution": "The crystal's structure or ground state is in some doubt; see the notes after the results.", "values": {"log_moment_slope_with_log_volume": null, "hydrostatic_bulk_modulus_GPa": 148}, "structure": {"cell": {"a": 4.14, "b": 5.482, "c": 7.632}, "sites": [["Sc", "4i", 0, 0, 0.301], ["Ni", "2b", 0, 0.5, 0.5], ["Pt", "4g", 0, 0.2605, 0]], "relaxed_in": "r²SCAN", "starting_structure": "a calculated one from the Alexandria database"}, "ground_state": {"method": "r²SCAN", "program": "dft", "energy_above_hull_meV_per_atom": 105, "magnetic_order": "ferromagnetic", "kind_of_order_is_decided_in_this_method": false}, "notes_on_the_results": {"notes": ["With 2% less and more volume (steps of 0.02 in ln V), and the shape and atoms relaxed, in the same magnetic order, the pressure changes by +3.08 and −2.83 GPa, which is a bulk modulus of 148 GPa. Each 1% of volume changes a by 0.34%, b by 0.21% and c by 0.46%.", "The moments are too weak for a slope, at 0.044 μB per atom. From the squeezed cell to the stretched one, the integral of the spin density's size is 0.011, 0.044 and 0.063 μB per atom.", "The remaining notes are on the crystal's structure and ground state.", "The magnetic order is undecided, since the lowest states are too close to rank with confidence. DFT often gives a metal weak moments that the real one lacks, so this one's may not be real."]}, "run_times": {"this_property": ["r²SCAN relaxation in a fixed cell, 10 runs (5 atoms, 1,152 k-points, spin-polarised): from 20 s (2 steps) to 59 s (4 steps) on 16 vCPUs (Intel Xeon), summing to 5.5 min."]}}